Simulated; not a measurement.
{"material": "Mo(110) on MgF₂(100) (rutile structure)", "family": "metal films on oxides and halides", "design": {"metal": "Mo(110)", "substrate": "MgF2(100)"}, "interface": "Mo(110) on MgF₂(100) (rutile structure)", "metal_structure": "bcc", "model": "A clean film on a clean face, at 0 K. It is strained to a common cell with at least six of its atoms to a layer, and never to a smaller one or a multiple of that, even where the two lattices match, so it usually meets the face at many different sites. The work of adhesion is the work to part them, or twice the metal's surface energy if that is less. The contact angle follows from it by the Young–Dupré equation.", "method": "r²SCAN+rVV10 with PAW at 450 eV, in the DFT code. The learned potential PET-MAD searched for the face's reconstruction and the film's placing, and DFT relaxed the lowest that it found, with the ceramic's lower half held and the film's outer layers rigid. There is no dipole correction. Each material's crystal and surface energy, and an insulator's band edges, were calculated once beforehand, and aren't among this design's timed runs.", "check_against_measurements": {"summary": "The work of adhesion was compared with published wetting, mostly read at second hand (Harding 1970, Ogino 1973, Li 1992, Gladkikh 2015, and others). Nearly all is of liquid drops, whose works were divided by 0.78, the median ratio of the liquids' measured tensions to the calculated surface energies. On 46 pairs, changes were 0.73 J/m² off, against 0.84 for predicting none, but changes of substrate alone were no better than predicting none, and Fe, Co and Ni on silica came out about 1 J/m² too low. So the least change is supported only for a change of metal. A single contact angle, fitted to all pairs, does better, at 0.60. Pairs that reacted in the laboratory were left out, though some are allowed here, such as Ti on MgO. The angle was not scored, and the height and the barrier are unchecked. Three pairs that were found later, on Y₂O₃ and BaTiO₃, were missed by 0.4 to 0.6 J/m², and leave those figures nearly as they are. Only 16 of the listed crystals were compared, so the rest are unchecked, as are films of Sb, Bi and compounds.", "properties": {"work of adhesion": {"bar": "missed, with an error in a change of 0.73 J/m² where at most 0.45 was allowed, and 73% of signs right where 80% were needed", "least_change_taken_as_resolved": "0.8 J/m²"}}, "failed": {"a work of adhesion's change between two substrates": "an error in a change of 0.68 J/m², against a bar of 0.45 and 0.60 for predicting no change"}}, "work_of_adhesion_J_per_m2": 0.66, "work_to_part_J_per_m2": 0.66, "work_to_part_before_sides_relax_J_per_m2": 0.94, "work_to_part_by_PET_MAD_J_per_m2": 0.24, "given_back_as_sides_relax_J_per_m2": {"film": 0.08, "ceramic": 0.2}, "contact_angle_degrees": 144, "metal_surface_energy_J_per_m2": 3.37, "ceramic_surface_energy_mean_of_both_faces_J_per_m2": 1.01, "first_layer_above_highest_ceramic_atom_angstrom": 2.16, "first_layer_to_nearest_ceramic_atom": {"Mo–F": {"least_angstrom": 2.25, "mean_angstrom": 2.76, "film_atoms": 8, "film_atoms_near_the_least": 4, "near_means_within_angstrom": 0.35}, "Mo–Mg": {"least_angstrom": 3.26, "mean_angstrom": 3.43, "film_atoms": 8, "film_atoms_near_the_least": 6, "near_means_within_angstrom": 0.35}}, "in_the_top_angstrom_of_a_cell_of_the_bare_face": "1 F and 1 Mg", "area_angstrom2": 56.0, "film_principal_strains": [0.0184, -0.0171], "angle_as_laid_between_film_shortest_in_plane_bond_and_face_shortest_repeat_degrees": 12.2, "k_mesh": [5, 3, 1], "electron_barrier_with_HSE06_edges_eV": 2.68, "ceramic_HSE06_gap_on_its_mesh_eV": 9.54, "barrier_range_over_the_middle_atoms_eV": 0.16, "barrier_definition": "The bulk's HSE06 conduction edge, lined up on the electrostatic potential at the slab's middle atoms, less the slab's r²SCAN+rVV10 Fermi level. The range is the span of those atoms' line-ups. That span is between single sites of a thin, relaxed slab, and isn't the mean's error. In 173 test designs the innermost atoms alone moved the mean by at most about 0.25 eV.", "bulk_HSE06_and_r2SCAN_edges_seconds_on_16_CPUs": 7, "structure_relaxed_by_PET_MAD": {"cell_angstrom": [[-4.604, 3.038, 0.0], [-4.604, -9.115, 0.0], [0.0, 0.0, 28.523]], "elements": ["F", "F", "F", "F", "Mg", "Mg", "Mg", "Mg", "F", "F", "F", "F", "F", "F", "F", "F", "Mg", "Mg", "Mg", "Mg", "F", "F", "F", "F", "F", "F", "F", "F", "Mg", "Mg", "Mg", "Mg", "F", "F", "F", "F", "F", "F", "F", "F", "Mg", "Mg", "Mg", "Mg", "F", "F", "F", "F", "Mo", "Mo", "Mo", "Mo", "Mo", "Mo", "Mo", "Mo", "Mo", "Mo", "Mo", "Mo", "Mo", "Mo", "Mo", "Mo", "Mo", "Mo", "Mo", "Mo", "Mo", "Mo", "Mo", "Mo", "Mo", "Mo", "Mo", "Mo", "Mo", "Mo", "Mo", "Mo"], "positions_angstrom": [[-7.582, -6.079, 5.5], [-7.582, -3.041, 5.5], [-2.977, -0.003, 5.5], [-2.977, -3.041, 5.5], [-6.971, -4.56, 6.459], [-2.367, -4.56, 6.459], [-2.367, 1.516, 6.459], [-2.367, -1.522, 6.459], [-5.902, -6.078, 7.314], [-5.902, -3.04, 7.314], [-1.298, -0.002, 7.314], [-5.902, -0.002, 7.314], [-8.266, -4.559, 7.907], [-3.661, -4.559, 7.907], [-3.661, 1.518, 7.907], [-3.661, -1.52, 7.907], [-4.603, -6.077, 8.783], [-4.603, -3.039, 8.783], [-9.207, -6.077, 8.783], [-4.603, -0.001, 8.783], [-5.513, -4.557, 9.692], [-5.513, -1.519, 9.692], [-5.513, -7.596, 9.692], [-0.908, -1.519, 9.692], [-7.85, -6.073, 10.26], [-3.238, -6.086, 10.258], [-3.25, 0.006, 10.25], [-3.243, -3.045, 10.249], [-6.878, -4.558, 11.109], [-6.884, -1.529, 11.083], [-2.284, 1.526, 11.098], [-2.29, -1.519, 11.079], [-5.901, -6.072, 11.945], [-5.91, -3.027, 11.981], [-1.328, -0.008, 11.94], [-5.943, -0.011, 11.968], [-8.176, -4.582, 12.662], [-3.553, -4.576, 12.628], [-3.603, 1.523, 12.645], [-3.592, -1.506, 12.606], [-4.603, -6.086, 13.435], [-4.559, -3.055, 13.421], [-0.06, -0.0, 13.427], [-4.632, 0.002, 13.398], [-5.587, -4.538, 14.171], [-5.461, -1.515, 14.328], [-5.696, -7.569, 14.099], [-5.659, 1.518, 14.182], [-7.359, -3.185, 16.462], [-9.616, -1.665, 16.323], [-10.182, -4.331, 16.301], [-10.778, -6.947, 16.326], [-11.382, -9.623, 16.415], [-7.847, -5.834, 16.48], [-12.972, -5.434, 16.519], [-13.644, -8.125, 16.423], [-5.821, -2.602, 18.54], [-8.128, -1.065, 18.538], [-8.713, -3.704, 18.534], [-9.307, -6.361, 18.53], [-9.876, -9.032, 18.544], [-10.992, -2.234, 18.536], [-11.582, -4.889, 18.561], [-12.164, -7.542, 18.541], [-7.279, -3.163, 20.8], [-9.581, -1.644, 20.8], [-10.157, -4.302, 20.8], [-10.732, -6.96, 20.8], [-11.308, -9.619, 20.8], [-7.854, -5.821, 20.8], [-13.034, -5.441, 20.8], [-13.61, -8.1, 20.8], [-5.84, -2.593, 23.023], [-8.142, -1.074, 23.023], [-8.718, -3.732, 23.023], [-9.293, -6.391, 23.023], [-9.869, -9.049, 23.023], [-11.02, -2.213, 23.023], [-11.596, -4.872, 23.023], [-12.171, -7.53, 23.023]]}, "structure_relaxed_by_DFT": {"cell_angstrom": [[-4.604, 3.038, 0.0], [-4.604, -9.115, 0.0], [0.0, 0.0, 28.523]], "elements": ["F", "F", "F", "F", "Mg", "Mg", "Mg", "Mg", "F", "F", "F", "F", "F", "F", "F", "F", "Mg", "Mg", "Mg", "Mg", "F", "F", "F", "F", "F", "F", "F", "F", "Mg", "Mg", "Mg", "Mg", "F", "F", "F", "F", "F", "F", "F", "F", "Mg", "Mg", "Mg", "Mg", "F", "F", "F", "F", "Mo", "Mo", "Mo", "Mo", "Mo", "Mo", "Mo", "Mo", "Mo", "Mo", "Mo", "Mo", "Mo", "Mo", "Mo", "Mo", "Mo", "Mo", "Mo", "Mo", "Mo", "Mo", "Mo", "Mo", "Mo", "Mo", "Mo", "Mo", "Mo", "Mo", "Mo", "Mo"], "positions_angstrom": [[-7.582, -6.079, 5.5], [-7.582, -3.041, 5.5], [-2.977, -0.003, 5.5], [-2.977, -3.041, 5.5], [-6.971, -4.56, 6.459], [-2.367, -4.56, 6.459], [-2.367, 1.516, 6.459], [-2.367, -1.522, 6.459], [-5.902, -6.078, 7.314], [-5.902, -3.04, 7.314], [-1.298, -0.002, 7.314], [-5.902, -0.002, 7.314], [-8.266, -4.559, 7.907], [-3.661, -4.559, 7.907], [-3.661, 1.518, 7.907], [-3.661, -1.52, 7.907], [-4.603, -6.077, 8.783], [-4.603, -3.039, 8.783], [-9.207, -6.077, 8.783], [-4.603, -0.001, 8.783], [-5.513, -4.557, 9.692], [-5.513, -1.519, 9.692], [-5.513, -7.596, 9.692], [-0.908, -1.519, 9.692], [-7.835, -6.073, 10.224], [-3.223, -6.076, 10.219], [-3.229, 0.011, 10.22], [-3.224, -3.032, 10.221], [-6.892, -4.556, 11.107], [-6.879, -1.516, 11.09], [-2.292, 1.531, 11.122], [-2.279, -1.506, 11.107], [-5.903, -6.058, 11.919], [-5.918, -3.032, 11.939], [-1.317, 0.015, 11.928], [-5.94, -0.003, 11.967], [-8.193, -4.563, 12.608], [-3.565, -4.563, 12.577], [-3.633, 1.538, 12.611], [-3.616, -1.489, 12.563], [-4.593, -6.075, 13.392], [-4.57, -3.038, 13.354], [-0.051, 0.021, 13.438], [-4.636, 0.027, 13.441], [-5.51, -4.539, 14.172], [-5.456, -1.549, 14.284], [-5.664, -7.534, 14.103], [-5.708, 1.566, 14.167], [-7.367, -3.186, 16.502], [-9.659, -1.672, 16.384], [-10.191, -4.378, 16.346], [-10.769, -6.996, 16.35], [-11.386, -9.636, 16.477], [-7.874, -5.853, 16.515], [-13.005, -5.464, 16.554], [-13.673, -8.115, 16.454], [-5.858, -2.623, 18.599], [-8.178, -1.085, 18.588], [-8.754, -3.74, 18.571], [-9.33, -6.399, 18.577], [-9.91, -9.065, 18.598], [-11.034, -2.245, 18.593], [-11.609, -4.909, 18.591], [-12.197, -7.556, 18.598], [-7.306, -3.183, 20.812], [-9.608, -1.664, 20.812], [-10.184, -4.322, 20.812], [-10.759, -6.98, 20.812], [-11.335, -9.639, 20.812], [-7.882, -5.841, 20.812], [-13.061, -5.461, 20.812], [-13.637, -8.12, 20.812], [-5.867, -2.613, 23.035], [-8.169, -1.094, 23.035], [-8.745, -3.752, 23.035], [-9.32, -6.411, 23.035], [-9.896, -9.069, 23.035], [-11.047, -2.233, 23.035], [-11.622, -4.892, 23.035], [-12.198, -7.55, 23.035]]}, "run_times": ["search of a film's placings with PET-MAD (80 atoms): 58 s on 16 vCPUs (AMD EPYC).", "r²SCAN+rVV10 relaxation of a slab, 5 runs (32 to 80 atoms): 40 to 183 s each on 16 vCPUs (AMD EPYC).", "r²SCAN+rVV10 levels of a slab (80 atoms): 50 s on 16 vCPUs (AMD EPYC)."]}